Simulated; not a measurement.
{"formula": "La2CoRu3Ga4", "space_group": "P-4m2", "property": "relaxed structure and formation energy", "method": {"name": "r²SCAN", "program": "dft", "known_error": "On magnetic metals in our tests, it missed measured formation enthalpies by 0.08 eV per atom and volumes by 2% on average. Its competing phases and elements may have used any of our builds. Put on one zero, their energies agreed within 0.13 meV per atom in nine of ten, but about one magnetic run in fifty ended in another state."}, "notes": ["A learned potential took the relaxation's first steps, and DFT finished it. No distortion of lower symmetry was looked for, except any that an order of spins or orbitals brings, so the crystal may be unstable against one.", "The hull is built from a list of measured and predicted phases of these elements, in the same method. Most of those were relaxed by a learned potential and then loosely by DFT, which in a few left the potential's cell as it was.", "In our tests the cohesive energies of 22 transition metals missed by 0.4 eV per atom on average, and a compound carries its elements' errors in proportion.", "The states at the Fermi level are averaged over about 0.1 eV.", "A label such as Ru1 counts that element's sites, in the structure's order.", "Our list of phases has no other structure of this formula, so none was compared.", "r²SCAN puts the magnetic metals Cr, Fe and Co too low in energy beside many of their compounds, so one that has been made can seem unstable, most of all where that element is among its competing phases. In our tests, the formation energies of CoSb, Co₂P, Zr₂Co, HfCo₂, FeGe, FeSi and Cr₃Si lay about 0.1 to 0.2 eV per atom above measured ones, but those of Pt's alloys with Cr or Fe (CrPt₃, FePt, FePt₃ and Fe₃Pt) lay about as far below.", "r²SCAN can give a metal moments that are too large, or that the real one lacks, and can choose the wrong order."], "structure": {"cell": {"a": 4.408, "c": 9.538}, "sites": [["La", "2g", 0, 0.5, 0.257], ["Co", "1a", 0, 0, 0], ["Ru", "1b", 0.5, 0.5, 0], ["Ru", "1c", 0.5, 0.5, 0.5], ["Ru", "1d", 0, 0, 0.5], ["Ga", "2g", 0, 0.5, 0.6164], ["Ga", "2g", 0, 0.5, 0.8909]], "relaxed_in": "r²SCAN", "before_relaxation": {"source": "a calculated one, made by putting other elements into a structure from the Materials Project or the Crystallography Open Database and relaxing it with the learned potential PET-OMat", "space_group": "P-4m2", "cell": {"a": 4.426, "c": 9.621}, "sites": [["La", "2g", 0, 0.5, 0.2539], ["Co", "1a", 0, 0, 0], ["Ru", "1b", 0.5, 0.5, 0], ["Ru", "1c", 0.5, 0.5, 0.5], ["Ru", "1d", 0, 0, 0.5], ["Ga", "2g", 0, 0.5, 0.6167], ["Ga", "2g", 0, 0.5, 0.8914]]}}, "values": {"formation_energy_eV_per_atom": -0.444, "energy_above_hull_meV_per_atom": 70, "cohesive_energy_eV_per_atom": 4.73, "band_gap_eV": 0.0, "states_at_fermi_level_per_eV_per_atom": 0.49, "unenhanced_sommerfeld_coefficient_mJ_per_K2_per_mol_of_atoms": 1.15, "density_g_per_cm3": 8.23, "volume_Å3_per_atom": 18.53, "magnetic_order": "antiferromagnetic", "kind_of_order_is_decided_in_this_method": true, "net_moment_μB_per_formula_unit": 0.0, "dimensions_of_bonding": 3, "is_polar": false, "nearest_neighbours_Å": {"Co–Ga": 2.44, "Ru–Ga": 2.44, "La–Ru": 3.2}, "neighbours": {"La": "6 Ru (4 at 3.20 and 2 at 3.30 Å), 2 Co at 3.30 Å and 10 Ga at 3.34 to 3.49 Å", "Co": "4 Ga at 2.44 Å, 4 Ru at 3.12 Å and 4 La at 3.30 Å", "Ru1": "4 Ga at 2.44 Å, 4 Co at 3.12 Å and 4 La at 3.30 Å", "Ru2 and Ru3": "4 Ga at 2.47 Å, 4 Ru at 3.12 Å and 4 La at 3.20 Å", "Ga1": "4 Ru at 2.47 Å, 1 Ga at 2.62 Å and 5 La (4 at 3.34 and 1 at 3.43 Å)", "Ga2": "2 Co at 2.44 Å, 2 Ru at 2.44 Å, 1 Ga at 2.62 Å and 5 La (4 at 3.42 and 1 at 3.49 Å)"}, "lowest_mixture_of_other_formulas": [{"formula": "LaRuGa2", "space_group": "Pnma", "share_of_atoms": 0.8, "formation_energy_eV_per_atom": -0.643, "structure_is_from": "OQMD"}, {"formula": "Co", "share_of_atoms": 0.1}, {"formula": "Ru", "share_of_atoms": 0.1}], "energy_above_that_mixture_meV_per_atom": 70}, "notes_on_the_results": {"notes": ["The formation energy is relative to double hcp La, ferromagnetic fcc Co (lower in r²SCAN than its usual form), hcp Ru and α-Ga."]}, "run_times": {"relaxation_and_ground_state": ["The learned potential PET-OMat, first guess at the structure, which DFT may not use (10 atoms): 10 s on 4 vCPUs (Intel Xeon).", "r²SCAN single point, 12 runs: from 15 s (10 atoms, 75 k-points, spin-polarised) to 6.8 min (20 atoms, 256 k-points, spin-polarised) on 4 vCPUs (Intel Xeon), summing to 20 min.", "r²SCAN single point, 3 runs (spin-polarised): from 30 s (10 atoms, 486 k-points) to 42 s (20 atoms, 128 k-points, light settings) on 16 vCPUs (AMD EPYC), summing to 1.7 min.", "r²SCAN relaxation (10 atoms, 196 k-points, spin-polarised, 7 steps): 27 s on 16 vCPUs (AMD EPYC).", "r²SCAN relaxation (20 atoms, 108 k-points, spin-polarised, 6 steps): 6.1 min on 4 vCPUs (AMD EPYC).", "r²SCAN single point with band energies (20 atoms, 256 k-points, bands at 138 k-points, spin-polarised): 3.2 min on 16 vCPUs (AMD EPYC).", "Together these used 3.2 vCPU-hours."]}}